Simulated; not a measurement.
{"formula": "La2CoPtO6", "space_group": "P2_1/c", "property": "band gap and magnetic moments under pressure", "method": {"name": "r²SCAN+U (U = 2.3 eV on Co), from cells of slightly less and more volume with the shape and atoms relaxed, at 0 K", "program": "dft", "known_error": "In our tests of r²SCAN on nine mostly stiff crystals without moments, the gap's dE/d ln V was on average 1.0 eV from the measured one and its dE/dP 7 meV per GPa, though a soft crystal's error per GPa can be many times that, and those tests say nothing of a magnet's slopes."}, "notes": ["The slopes leave out spin–orbit coupling, which can change them.", "The remaining notes are on the crystal's structure and ground state.", "In our tests on oxides, the gap in r²SCAN with a U missed measured ones by 0.5 eV on average, and was about as often too wide as too narrow.", "r²SCAN+U can choose the wrong magnetic order, or give one to a crystal that really has none."], "caution": "Some of these results are doubtful; see the notes after them.", "values": {"gap_slope_with_pressure_meV_per_GPa": 6.0, "gap_slope_with_log_volume_eV": -1.0, "least_direct_gap_slope_with_log_volume_eV": -0.72, "log_moment_slope_with_log_volume": 0.1, "hydrostatic_bulk_modulus_GPa": 167}, "structure": {"cell": {"a": 5.576, "b": 5.719, "c": 9.688, "beta": 125.13}, "sites": [["La", "4e", 0.2385, 0.0482, 0.7501], ["Co", "2a", 0, 0, 0], ["Pt", "2d", 0.5, 0, 0.5], ["O", "4e", 0.1611, 0.2022, 0.4543], ["O", "4e", 0.251, 0.7105, 0.4518], ["O", "4e", 0.3403, 0.024, 0.2521]], "relaxed_in": "r²SCAN+U (U = 2.3 eV on Co)", "starting_structure": "a calculated one from the Open Quantum Materials Database"}, "ground_state": {"method": "r²SCAN+U", "program": "dft", "energy_above_hull_meV_per_atom": 0, "band_gap_eV": 2.24, "band_gap_with_spin_orbit_eV": 2.21, "magnetic_order": "antiferromagnetic"}, "notes_on_the_results": {"notes": ["With 2% less and more volume (steps of 0.02 in ln V), and the shape and atoms relaxed, in the same magnetic order, the pressure changes by +3.47 and −3.20 GPa, which is a bulk modulus of 167 GPa. Each 1% of volume changes a by 0.24%, b by 0.48% and c by 0.28%, and the angles too.", "The r²SCAN+U gap changes by +19 meV when squeezed and by −21 meV when stretched, so dE/d ln V is −1.00 eV and dE/dP is 6.0 meV per GPa.", "The least direct gap changes by +13 meV when squeezed and by −16 meV when stretched, so its dE/d ln V is −0.72 eV and its dE/dP is 4.3 meV per GPa.", "The integral of the spin density's size, which is 0.30 μB per atom, changes by −0.21% when squeezed and by +0.18% when stretched, so d ln m/d ln V is 0.10.", "A slope of under 1 eV in the volume is within the method's error, so even its sign is unsure."]}, "run_times": {"this_property": ["r²SCAN+U relaxation in a fixed cell, 7 runs (40 atoms, 80 k-points, spin-polarised): from 97 s (2 steps) to 4.0 min (4 steps) on 16 vCPUs (AMD EPYC), summing to 19 min.", "r²SCAN+U single point with band energies, 3 runs (40 atoms, 80 k-points, spin-polarised): from 79 s (bands at 35 k-points) to 1.8 min (bands at 71 k-points) on 16 vCPUs (AMD EPYC), summing to 4.7 min.", "Together these used 6.4 vCPU-hours."]}}